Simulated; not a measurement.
{"formula": "Nb2Pd2Pt", "space_group": "Immm", "property": "plasma frequency and Fermi velocity", "method": {"name": "r²SCAN", "program": "The DFT code and BoltzTraP2 26.3.1", "known_error": "In our tests on 28 metals, its plasma frequencies missed the measured ones by 13% in the median and were mostly too high, most of all in the magnets Fe and FeSn, at 1.7 and 2.6 times the measured."}, "notes": ["BoltzTraP2 interpolated the bands from 420 irreducible k-points. The sums over the Fermi surface are at 300 K, without spin–orbit coupling. The plasma frequency is Drude's, unscreened. All electrons are taken to have one mean free path λ, which isn't calculated. Correlations that make electrons heavier are left out."], "structure": {"cell": {"a": 2.784, "b": 4.005, "c": 14.217}, "sites": [["Nb", "4i", 0, 0, 0.3949], ["Pd", "4i", 0, 0, 0.2007], ["Pt", "2a", 0, 0, 0]], "relaxed_in": "r²SCAN", "starting_structure": "a calculated one from the Alexandria database"}, "values": {"plasma_frequency_eV": 5.6, "rms_fermi_velocity_1e5_m_per_s": 5.39, "resistivity_times_mean_free_path_1e-16_ohm_m2": 8.9, "lowest_plasma_frequency_eV": 3.64, "highest_plasma_frequency_eV": 6.97, "resistivity_times_mean_free_path_along_best_axis_1e-16_ohm_m2": 6.16, "resistivity_times_mean_free_path_along_worst_axis_1e-16_ohm_m2": 18.8}, "ground_state": {"method": "r²SCAN", "program": "dft", "energy_above_hull_meV_per_atom": 30, "magnetic_order": "none"}, "notes_on_the_results": {"notes": ["The plasma frequency is 6.97 eV along a, 5.69 along b and 3.64 along c, with a root mean square of 5.60. On their own k-mesh, these sums have 0.66 states per eV and atom at the Fermi level.", "The resistivity times λ is 6.16 × 10⁻¹⁶ Ω m² along a, 8.22 along b and 18.8 along c, with a harmonic mean of 8.90."]}, "run_times": {"this_property": ["r²SCAN single point with band energies, 3 runs (5 atoms, 560 k-points): from 16 s (bands at 176 k-points) to 25 s (bands at 420 k-points) on 4 vCPUs (AMD EPYC), summing to 63 s.", "BoltzTraP2, band interpolation and Boltzmann transport, 2 runs (5 atoms, 6 bands): 6 s (176 irreducible k-points) and 8 s (420 irreducible k-points) on 4 vCPUs (Intel Xeon).", "Together these used 5.1 vCPU-minutes."]}}